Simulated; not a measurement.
{"formula": "CsBr", "space_group": "Pm-3m", "property": "the electronic and static permittivities, Born charges and optical vibrations at Γ", "method": {"name": "the dielectric response, starting from the crystal as relaxed in LDA", "program": "our DFT code", "run_in": "LDA", "as_run": ["Our DFT code calculated the response to a field and the vibrations at Γ by perturbation theory in LDA, for the relaxed crystal."], "by_quantity": ["birefringence: LDA, of the electrons alone, at long wavelengths; in size", "refractive index: LDA, of the electrons alone, at long wavelengths"], "in_general": "Perturbation theory gives the electronic permittivity and, except in most magnets, the Born charges. Where it can't take the ground state's functional, another stands in. Harmonic vibrations give the ions' part. Against measurements, r²SCAN's electronic permittivity was typically 5% off (HSE06's 2%), at worst 31% high or 66% low, and the top frequency 3%. Across 120 crystals, r²SCAN's static permittivity was typically 4% off below 20, and 21% above. Our DFT code gives the electrons' response and force constants. A repeat uses VASP. Our own scripts take slopes where runs give only forces or Berry phases, impose symmetry and sum rules, find the modes, and apply Gonze and Lee's formulas."}, "notes": ["Our DFT code calculated the response to a field and the vibrations at Γ by perturbation theory in LDA, for the relaxed crystal."], "values": {"electronic_permittivity": 3.38, "static_permittivity": 7.1, "refractive_index": 1.839, "birefringence": 0, "lowest_optical_vibration_at_Γ_in_cm⁻¹": 82, "highest_vibration_at_Γ_without_the_longitudinal_shift_in_cm⁻¹": 82, "highest_vibration_at_Γ_with_the_longitudinal_shift_in_cm⁻¹": 118}, "structure": {"cell": {"a": 4.14}, "sites": [["Cs", "1a", 0, 0, 0], ["Br", "1b", 0.5, 0.5, 0.5]], "relaxed_in": "LDA", "starting_structure": "a measured one from the Crystallography Open Database"}, "notes_on_the_results": {"notes": ["Electronic permittivity ε∞, with the ions held: 3.38. Well below the gap and above the vibrations, the mean gives a refractive index of 1.839.", "Born charges in e, as means over directions: Cs +1.33, Br −1.33.", "Static permittivity, with the ions free and the cell held: 7.08. The ions' part comes from the vibration at 82 cm⁻¹, whose kinetic energy is 62% Br and 38% Cs.", "Optical vibrations at Γ, without the longitudinal shift, in cm⁻¹: 82* (×3). Those marked * are infrared-active. With the field that a long polar wave brings, the highest frequency in any direction is 118 cm⁻¹."]}, "run_times": {"this_calculation": ["Our DFT code, LDA DFPT Γ-point phonons, permittivity and Born charges with their ground state (2 atoms, 128 k-points, 128-point k-mesh for the field's response in a reduced basis): 8 s on 4 vCPUs (Intel Xeon)."]}}